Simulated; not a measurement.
{"formula": "Na2MnAlS4", "space_group": "I-4", "property": "electric field gradients and quadrupole couplings", "method": {"name": "r²SCAN", "program": "dft", "known_error": "In our tests on 74 crystals, none a known magnet or with a U, 83 quadrupole couplings lay typically 10% from the measured ones, but small ones can be far off, and in four salts with nearly degenerate d orbitals Fe's Mössbauer splittings were mostly 1.6 to 3 times too large."}, "notes": ["The gradients are for atoms at rest. Vzz is the tensor's principal value of largest size. A coupling is the size of eQVzz/h, for the isotope's tabulated quadrupole moment Q (Stone, IAEA, INDC(NDS)-0833, 2021). A site's number counts its element's sites in the structure's order.", "The gradients are those of the magnetic state, whose order, uneven filling of the orbitals or slight distortion can give a site a gradient or an asymmetry that the structure's symmetry forbids. Where it makes a site's atoms differ, the largest is given. An NQR line leaves out the hyperfine field of that order, which would split it.", "The remaining notes are on the crystal's structure and ground state.", "r²SCAN can choose the wrong magnetic order, or give one to a crystal that really has none."], "caution": "The crystal's structure or ground state is in some doubt; see the notes after the results.", "values": {"sites": {"Na1": {"Vzz_1e21_V_per_m2": 1.48, "asymmetry": 0.01, "isotope": "23Na", "quadrupole_coupling_size_MHz": 3.73, "highest_NQR_line_MHz": 1.86}, "Na2": {"Vzz_1e21_V_per_m2": 0.54, "asymmetry": 0.01, "isotope": "23Na", "quadrupole_coupling_size_MHz": 1.36, "highest_NQR_line_MHz": 0.682}, "Mn": {"Vzz_1e21_V_per_m2": 2.67, "asymmetry": 0.04, "isotope": "55Mn", "quadrupole_coupling_size_MHz": 21.3, "highest_NQR_line_MHz": 6.38}, "Al": {"Vzz_1e21_V_per_m2": 1.11, "asymmetry": 0.01, "Vzz_axis": "along c", "isotope": "27Al", "quadrupole_coupling_size_MHz": 3.95, "highest_NQR_line_MHz": 1.19}, "S": {"Vzz_1e21_V_per_m2": 6.06, "asymmetry": 0.56, "isotope": "33S", "quadrupole_coupling_size_MHz": 10.2, "highest_NQR_line_MHz": 5.35}}}, "structure": {"cell": {"a": 6.587, "c": 7.95}, "sites": [["Na", "2a", 0, 0, 0], ["Na", "2c", 0, 0.5, 0.25], ["Mn", "2b", 0, 0, 0.5], ["Al", "2d", 0, 0.5, 0.75], ["S", "8g", 0.1824, 0.266, 0.6075]], "relaxed_in": "r²SCAN", "starting_structure": "a calculated one from the Alexandria database"}, "ground_state": {"method": "r²SCAN", "program": "dft", "energy_above_hull_meV_per_atom": 67, "magnetic_order": "antiferromagnetic"}, "notes_on_the_results": {"notes": ["By Löwdin's projections, Al's p orbital along the axis of Vzz holds 0.54 electrons, and the two across it 0.56 each on average. These counts move charge from anions to cations, so they compare only between sites with like neighbours, and to about 0.03 electron. In our tests an imbalance of under 0.2 electron followed the gradient poorly.", "The remaining notes are on the crystal's structure and ground state.", "Without a U, the gap in r²SCAN of a compound with moments on an open d shell can be several times too narrow."]}, "run_times": {"this_property": ["r²SCAN single point with electric field gradients (16 atoms, 108 k-points, spin-polarised): 34 s on 16 vCPUs (Intel Xeon).", "r²SCAN single point (16 atoms, 108 k-points, spin-polarised): 47 s on 16 vCPUs (Intel Xeon).", "Together these used 22 vCPU-minutes."]}}